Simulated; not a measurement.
{"film": "amorphous In–Zn oxide (In:Zn = 1:1)", "defect": "an oxygen vacancy", "method": "Plane-wave PAW DFT in VASP 6.6.1, with the potentials In_d, Ga_d_GW, Zn, O and H, at 450 eV, in a periodic amorphous cell of about 72 metal atoms, made self-consistent at the one k-point (¼, ¼, ¼). Each run begins with a rough one in PBEsol, which in a charged cell gives a BRMIX warning, as it starts from neutral atoms. Every run is a single point at a structure that r²SCAN relaxed in our DFT code, in a cell that a learned potential had quenched. A defect's structure is a minimum from a search about one site. It needn't be the lowest there, nor its charge the stable one. The cell has one defect for about 100 O, and a uniform background cancels any charge. Its O are matched to the perfect film's by the least movement, which also names any vacant site, and a distance from the defect is from the nearest of that site and its H. r²SCAN and LAK are meta-GGAs, and HSE06 is a screened hybrid. A quadrupole coupling, as NMR sees it, is C_Q = eQV_zz/h, where V_zz is the largest principal value in size of the electric field gradient at the nucleus, with the atoms at rest and no spin. η is that tensor's asymmetry, from 0 to 1, and near 1 the sign of C_Q means little. Q is 2.85783 for ²H, −25.58 for ¹⁷O, 772 for ¹¹⁵In, 107 for ⁷¹Ga and 122 for ⁶⁷Zn, in mb (Pyykkö, Mol. Phys. 116, 1328, 2018), the last good to 8%. The cores are frozen, so their polarisation is left out. The atoms described are any H, any hydroxyl's O, the nearest metal to any H on metal and, where electrons are trapped, the nearby metal or pair of metals whose spheres gain most s electrons in r²SCAN. Beside an H, those must also match the metals that hold the electrons in our DFT code. If that leaves no O or no metal, the most changed one is added, which is that within 4 Å whose 1s level the defect moves most, up or down. In, Ga and Zn count as bonded to O within 2.65, 2.35 and 2.5 Å, and to H within 2.45, 2.2 and 2.25, and H to O within 1.3.", "film's_making": "The film is modelled by 7 cubic, periodic and stoichiometric cells of 162 atoms, with no surface and no hydrogen of their own. A learned potential cooled each from a melt, at 10 K/ps from 1,900 to 700 K, at no pressure. 5 more of this film's cells were dropped for beginning to crystallise. r²SCAN relaxed the cells to zero pressure, though a cube keeps a shear stress of about 1 GPa, and aged them: it put a vacancy (neutral, and +2) or a proton at each O, or a hydride beside each metal atom, relaxed, undid that and relaxed again, and kept any form that was over 0.04 eV lower with no O–O or metal–metal bond. A wider search can still find lower ones. A sputtered or ALD film isn't made so, and its structure may differ.", "known_errors": "Against PySCF's r²SCAN with all electrons in 11 small molecules, the gradients at In, Ga and Zn were on average 10 to 12% too small with the usual potentials, and 2 to 4% with semicore ones, which free the next s and p shells. With either they were about 4% too small at O, and 3% too large at H. In four cells of amorphous InGaZnO₄, semicore potentials raised In's by 10%, Ga's by 9% and Zn's by 4%. No value here is corrected for that. In five defects' cells with the usual potentials, a cutoff of 600 eV or four k-points moved an element's in r²SCAN by under 1% on average. No larger cell was tried, and no second code has repeated a film.", "lab_check": "Against seven measured couplings of Zn, Ga and O in crystalline oxides and hydroxides, r²SCAN's median miss was 20%, which misses our bar of 15%, LAK's 20% and HSE06's 18%. r²SCAN's were 20 to 26% too small at three Ga, 43% at the one Zn, and up to 17% too large at three O. With semicore potentials, which we tried afterwards, its median miss was 18%. We found none at In or H, or in a film.", "series": "Quadrupole couplings: oxygen vacancies in amorphous In–Zn oxide (In:Zn = 1:1)", "cell": {"name": "cell 7, site 108", "atoms_with_no_defect": "In36 Zn36 O90", "side_Å": 12.81, "film's_density_g/cm³": 6.32}, "charge": "+2", "metals_about_the_vacant_site_in_the_perfect_film": "In4", "atoms_within_4_Å_of_the_defect_or_described_below,_by_their_numbers_in_this_cell,_xyz_in_Å": "the vacant site: 0.00 0.00 0.00; O 77: -1.49 0.29 0.21; In 19: 0.12 1.71 0.33; O 139: 0.68 -1.54 1.61; In 8: -1.40 -1.39 1.56; In 35: 2.25 -1.41 0.18; In 17: -1.85 0.34 -1.91; O 131: 0.02 1.03 -2.47; O 80: 0.37 1.60 2.38; O 147: 1.38 -1.84 -1.79; O 119: 1.90 2.49 -0.44; O 141: -1.61 -1.85 -2.15; O 151: 3.12 0.35 1.07; Zn 54: 1.07 -0.49 -3.26; O 74: -1.06 3.39 -0.05; Zn 38: 2.15 1.12 2.82; Zn 69: 2.64 1.83 -2.21; O 159: -2.41 -3.06 0.70; Zn 59: 0.01 -3.04 -2.55", "about_this_form": ["This form is a minimum in r²SCAN, but not in HSE06. Relaxing it in HSE06 in our DFT code led to another structure, with a move of 0.7 Å and a formation energy about 0.1 eV lower. All values here, HSE06's included, are at r²SCAN's structure.", "A wider search in r²SCAN has since found a lower form at this site and charge."], "nuclei": [{"nucleus": "¹⁷O of atom 77", "is": "the most changed O within 4 Å", "neighbours_(and_how_many_O_each_metal_has)": "In at 2.14 Å (5 O), In at 2.15 Å (4 O), In at 2.16 Å (4 O)", "from_the_defect_Å": 1.53, "in_the_perfect_film": "In at 2.08 Å (6 O), In at 2.11 Å (6 O), In at 2.16 Å (5 O)", "moved_from_there_Å": 1.23, "in_the_perfect_film_in_r²SCAN": {"C_Q_MHz": 4.26, "η": 0.67}, "C_Q_MHz": {"r²SCAN": 5.06, "LAK": 4.69, "HSE06": 5.35}, "η": {"r²SCAN": 0.32, "LAK": 0.31, "HSE06": 0.33}}, {"nucleus": "¹¹⁵In of atom 19", "is": "the most changed metal within 4 Å", "neighbours": "O at 2.08, 2.08, 2.09 and 2.15 Å; nearest metal Zn at 3.27 Å", "from_the_defect_Å": 1.75, "in_the_perfect_film": "O at 2.05, 2.06, 2.10, 2.14 and 2.58 Å; nearest metal Zn at 3.09 Å", "moved_from_there_Å": 0.47, "in_the_perfect_film_in_r²SCAN": {"C_Q_MHz": -156, "η": 0.85}, "C_Q_MHz": {"r²SCAN": 204, "LAK": 201, "HSE06": 219}, "η": {"r²SCAN": 0.57, "LAK": 0.57, "HSE06": 0.56}}], "other_atoms_within_4_Å": {"columns": "the atom (and its neighbours), its distance from the defect in Å, C_Q in MHz in the perfect film in r²SCAN, the same here in r²SCAN, LAK and HSE06, and η here in r²SCAN", "rows": ["O 139 (In3, was In3Zn) 2.33 2.71 5.80 5.34 6.14 0.35", "In 8 (4 O, was 5 O) 2.51 177 -159 -156 -171 0.99", "In 35 (5 O) 2.66 229 -206 -203 -219 0.97", "In 17 (5 O, was 6 O) 2.68 -397 100 98 106 0.60", "O 131 (InZn2) 2.68 4.82 1.83 1.62 2.04 0.34", "O 80 (InZn2) 2.90 3.50 4.79 4.41 5.07 0.82", "O 147 (InZn3) 2.91 -2.99 -4.03 -3.89 -4.22 0.18", "O 119 (In2Zn2) 3.16 -2.13 2.86 2.72 2.92 0.76", "O 141 (In2Zn2) 3.26 2.05 2.35 2.21 2.44 0.53", "O 151 (In2Zn2) 3.32 -3.46 -3.95 -3.75 -4.22 0.41", "Zn 54 (4 O) 3.47 20.4 14.0 14.4 14.6 0.84", "O 74 (In3Zn, was In3) 3.56 5.17 2.36 2.21 2.55 0.76", "Zn 38 (4 O) 3.72 24.7 -28.6 -28.9 -29.9 0.57", "Zn 69 (4 O) 3.90 24.7 23.2 23.6 23.6 0.56", "O 159 (In3Zn) 3.96 2.55 -2.81 -2.57 -3.04 0.70", "Zn 59 (4 O) 3.96 -18.1 -17.2 -17.6 -18.1 0.53"]}, "run_times": ["r²SCAN ground state, with core levels and field gradients, in VASP, 2 runs (161 to 162 atoms): 487 to 746 s each on 16 vCPUs (AMD EPYC).", "LAK ground state, with core levels and field gradients, in VASP (161 atoms): 586 s on 16 vCPUs (Intel Xeon).", "HSE06 ground state, with core levels and field gradients, in VASP (161 atoms): 1,827 s on 16 vCPUs (Intel Xeon)."]}